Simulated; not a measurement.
{"formula": "Y2Au3Sn2", "space_group": "R-3m", "property": "Mössbauer parameters", "of": {"nucleus": "197Au"}, "method": {"name": "r²SCAN", "program": "dft", "known_error": "Those of linear gold(I) were 11 to 38% too small, and those of square-planar gold(III) up to 1.9 mm/s off, most of all where the measured one is near zero."}, "notes": ["Spin–orbit coupling is left out, which can move the gradients at and beside Au and Sn. In our tests it moved some heavy elements' by next to nothing, and Bi's in Bi₂Se₃ by over half.", "The line was fitted to shifts from −1.47 to +2.45 mm/s, so one outside that range may be further off."], "structure": {"cell": {"a": 4.793, "c": 47.289}, "sites": [["Y", "3a", 0, 0, 0], ["Y", "3b", 0, 0, 0.5], ["Y", "6c", 0, 0, 0.0795], ["Au", "6c", 0, 0, 0.1442], ["Au", "6c", 0, 0, 0.3007], ["Au", "6c", 0, 0, 0.4331], ["Sn", "6c", 0, 0, 0.2106], ["Sn", "6c", 0, 0, 0.3724]], "relaxed_in": "r²SCAN", "starting_structure": "a calculated one, made by putting other elements into a structure from the Materials Project or the Crystallography Open Database and relaxing it with the learned potential PET-OMat"}, "values": {"sites": {"Au1": {"isomer_shift_mm_per_s": null, "quadrupole_splitting_mm_per_s": 0.08, "Vzz_1e21_V_per_m2": 0.76, "asymmetry": 0, "Vzz_axis": "along c (along its bonds to Sn and Y)"}, "Au2": {"isomer_shift_mm_per_s": null, "quadrupole_splitting_mm_per_s": 2.63, "Vzz_1e21_V_per_m2": 24.8, "asymmetry": 0, "Vzz_axis": "along c"}, "Au3": {"isomer_shift_mm_per_s": null, "quadrupole_splitting_mm_per_s": -0.6, "Vzz_1e21_V_per_m2": -5.64, "asymmetry": 0, "Vzz_axis": "along c (along its bonds to Sn and Y)"}}}, "ground_state": {"method": "r²SCAN", "program": "dft", "energy_above_hull_meV_per_atom": 65, "magnetic_order": "none"}, "notes_on_the_results": {"notes": ["The parameters are for atoms at rest. Velocities are for the γ ray of 77.3 keV. The splitting has the sign of eQVzz, for the ground level's tabulated quadrupole moment Q of +547 mb (Stone, IAEA, INDC(NDS)-0833, 2021). A site's number counts its element's sites in the structure's order.", "At Au1 the isomer shift comes out as +4.74 mm/s.", "At Au2 the isomer shift comes out as +3.27 mm/s.", "At Au3 the isomer shift comes out as +5.30 mm/s.", "By Löwdin's projections in the DFT code, Au1's d orbitals hold 9.64 electrons, and dxy + dx²−y² − (dxz + dyz)/2 − dz² is −0.01, with z along the axis of Vzz; Au2's d orbitals hold 9.64 electrons, and dxy + dx²−y² − (dxz + dyz)/2 − dz² is −0.08, with z along the axis of Vzz; Au3's d orbitals hold 9.61 electrons, and dxy + dx²−y² − (dxz + dyz)/2 − dz² is 0.00, with z along the axis of Vzz. These counts move charge from anions to cations, so they compare only between sites with like neighbours, and to about 0.03 electron. A positive imbalance makes Vzz more positive, but uneven p orbitals, which aren't counted, often outweigh it.", "The isomer shift is against a source in Pt, from the density at the nucleus by a straight line that is fitted to the measured shifts of 12 sites. It misses those by nearly a fifth of their range, so the shift isn't given as a value."]}, "run_times": {"this_property": ["r²SCAN single point with electric field gradients (14 atoms, 675 k-points): 1.9 min on 4 vCPUs (Intel Xeon).", "r²SCAN single point with electric field gradients on a coarser k-mesh as a check (14 atoms, 392 k-points): 83 s on 4 vCPUs (Intel Xeon).", "r²SCAN single point (14 atoms, 392 k-points): 25 s on 16 vCPUs (Intel Xeon).", "Together these used 20 vCPU-minutes."]}}